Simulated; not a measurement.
{"formula": "Sc5Cu4Ag", "space_group": "P4/mmm", "property": "orbital make-up of the electronic states", "method": {"name": "r²SCAN, with Löwdin's projections of the states", "program": "our DFT code", "known_error": "In our tests on 61 crystals, our DFT code and VASP agreed within 0.05 eV on a centre and 1 point on a share nine times in ten, but another choice of orbitals often changes a share by 10 to 60% of itself, and typically moves a centre by 0.1 eV, or by 0.3 for an early metal's d and 0.7 for a metal's p."}, "notes": ["Our DFT code projects the states on free atoms' orbitals, made orthogonal by Löwdin's method, and our own script averages over energy, so counts and shares are approximate.", "A shell's centre is the mean energy of the middle 80% of its filled states, over all its element's atoms, and its marks are the means around their 10% and 90% points. Its count includes its share of the bonds, so a formally empty shell has one too.", "Energies are from the Fermi level, and states are counted down to −12 eV, or −17 for Sc 3d. A shell may have gaps between its marks, so its centre is a mean and needn't be a level. Weight in a distant band can pull a mark far out, and the centre too.", "Densities of states are of both spins, and are converged to about 5%, except beside narrow peaks and in dips. Those at the Fermi level are averaged over about 0.1 eV, so beside a steep edge they take in its tail.", "The rest of the states lies in shells that aren't named, such as most elements' outer s, or in no orbital, as between the atoms. Most metals' empty p shells aren't projected on, so their neighbours' counts and shares take in part of that weight.", "The d shell of Sc is wide enough to take in part of the neighbours' states, so its weight in the filled states and at the Fermi level can be too high."], "structure": {"cell": {"a": 3.259, "c": 16.5}, "sites": [["Sc", "1a", 0, 0, 0], ["Sc", "2g", 0, 0, 0.1945], ["Sc", "2g", 0, 0, 0.3882], ["Cu", "2h", 0.5, 0.5, 0.0973], ["Cu", "2h", 0.5, 0.5, 0.2922], ["Ag", "1d", 0.5, 0.5, 0.5]], "relaxed_in": "r²SCAN", "starting_structure": "a calculated one from the Alexandria database"}, "values": {"filled_shells": {"Sc 3d": {"electrons_per_atom": 1.9, "centre_eV": -1.86, "lower_mark_eV": -4.3, "upper_mark_eV": -0.2}, "Cu 3d": {"electrons_per_atom": 9.7, "centre_eV": -3.37, "lower_mark_eV": -3.8, "upper_mark_eV": -2.8}, "Ag 4d": {"electrons_per_atom": 9.7, "centre_eV": -5.38, "lower_mark_eV": -5.8, "upper_mark_eV": -4.6}}, "states_at_the_fermi_level_per_eV_per_atom": 0.64, "mean_states_per_eV_per_atom_in_ranges_from_the_fermi_level": {"−1.5 to 0 eV": 0.59, "−0.3 to 0 eV": 0.64, "0 to 0.3 eV": 0.68, "0 to 1.5 eV": 0.92}, "shares_at_the_fermi_level_percent": {"Sc 3d": 62, "Cu 3d": 7, "Ag 4d": 1, "the rest": 31}, "states_at_the_fermi_level_per_eV_per_atom_of_its_element": {"Sc 3d": 0.8, "Cu 3d": 0.11, "Ag 4d": 0.055}}, "ground_state": {"method": "r²SCAN", "program": "our DFT code", "energy_above_hull_meV_per_atom": 2, "magnetic_order": "none"}, "notes_on_the_results": {"notes": ["Within 1.5 eV of the Fermi level the density of states, per eV and atom and averaged over about 0.1 eV, is highest (1.93) at +0.65 eV. It stays above half of that from +0.43 to +0.83 eV. Within 1.5 eV of the Fermi level it is lowest (0.28) at the lower end of that range."]}, "run_times": {"this_property": ["Our DFT code, r²SCAN single point with density of states (10 atoms, 363 k-points, 1,600-point k-mesh for the density of states): 19 s on 16 vCPUs (AMD EPYC)."]}}